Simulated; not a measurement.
{"series": "The residual resistivity of HfN (rock salt) with B on sites of N", "what_changes": "their number", "about": "These values are gathered from the members' own records, and the series may have further members that aren't given here. A pair of members is compared in the methods that have both. The methods disagree on it if two put it in opposite orders, each by more than any stated margin, and it's otherwise too close to tell if one is within that margin. Signs are counted likewise. A percentage is null where the mean size is within the margin. Agreement between methods doesn't show that they're right.", "quantities": [{"quantity": "the residual resistivity, in µΩ·cm", "methods_and_checks": ["The Kubo–Greenwood formula on plane-wave DFT in VASP, with our own extrapolation from an added scattering rate η to none, in three random supercells of about 200 sites, with their atoms at rest after relaxations by a learned potential and then PBEsol. The cells' scatter leaves a value unsure by several per cent or more, in all the methods alike, so close members' order is unsure. We didn't calculate whether a crystal would hold so much disorder. We compared about 680 of our results with about 3 defects for each 100 sites, in PBEsol, with the dilute limit by another method and program, which they needn't match exactly. In hosts with ample carriers, about 530 defects with no spin gave a median of 0.99 times that limit, with four fifths between 0.78 and 1.22 times, and all between 0.3 and 2.5. Another 70 weak scatterers, whose limit is under 5 µΩ·cm, gave 0.8 to 2.3 times, and 34 that were run with spin 0.2 to 1.9. In semimetals and other hosts with few carriers, 46 gave 0.1 to 3.3 times. That leaves out the cases that we call unresolved and ten whose guests lay in another place, and no larger amount was compared. The functionals share these errors, so their spread is no bound on them. This method narrowly passed its lab check on crystals. r²SCAN (or PBEsol, for three with moments) was off by a factor of 1.32 on average, where our limit for passing is 1.35, against the measured residual resistivities of 21 crystals with 2 to 26% of vacancies or solutes. It gave 0.6 to 1.3 times the measured value, but 3.5 times for one nitride whose perfect crystal is unstable. It put in the right order all ten pairs that differ only in amount, and whose measured values differ by over 20%. None had interstitials or exchanged atoms, and none was of NiAl, TiN, Ru, Mo, Rh or Ir."], "members": [{"member": "2.9 for each 100 of all its sites, which is 6% of its N sites", "r²SCAN": 4.7, "PBEsol": 4.8, "LDA": 4.8}, {"member": "12.0 for each 100 of all its sites, which is 24% of its N sites", "r²SCAN": 25.7, "PBEsol": 28.4, "LDA": 28.8}], "agreement": {"margin": 2.0, "all methods": {"on_each_member's_sign": {"agree": 2, "disagree": 0}, "on_each_pair's_order": {"agree": 1, "disagree": 0}}, "PBEsol against r²SCAN": {"on_each_member's_sign": {"agree": 2, "disagree": 0}, "on_each_pair's_order": {"agree": 1, "disagree": 0}, "mean_difference": 1.4, "mean_absolute_difference_as_percent_of_the_mean_size": 9.2, "mean_absolute_difference_in_changes_between_members_as_percent_of_their_mean_size": 12.4}, "LDA against r²SCAN": {"on_each_member's_sign": {"agree": 2, "disagree": 0}, "on_each_pair's_order": {"agree": 1, "disagree": 0}, "mean_difference": 1.6, "mean_absolute_difference_as_percent_of_the_mean_size": 10.5, "mean_absolute_difference_in_changes_between_members_as_percent_of_their_mean_size": 14.3}}}]}